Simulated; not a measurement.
{"formula": "MgC2", "space_group": "P4_2/mnm", "property": "lattice thermal conductivity", "of": {"temperature_K": 300}, "method": {"name": "harmonic phonons by finite displacements in r²SCAN", "program": "Our DFT code for the forces and phonopy 4.13 for the interpolation, with our own scripts for the force constants and sums", "known_error": "In our tests of r²SCAN, 11 of 136 crystals with a measured structure had an imaginary mode, and in 7 crystals whose lowest mode was at 20i to 73i cm⁻¹, VASP's lay within 9 cm⁻¹ of it."}, "notes": ["The remaining notes are on the crystal's structure and ground state.", "The gap in r²SCAN is typically 20 to 30% too narrow, by our tests."], "caution": "Some of these results are doubtful; see the notes after them.", "values": {"conductivity_W_per_m_K": null}, "structure": {"cell": {"a": 3.936, "c": 4.935}, "sites": [["Mg", "2a", 0, 0, 0], ["C", "4f", 0.3882, 0.3882, 0]], "relaxed_in": "r²SCAN", "starting_structure": "a calculated one from the Materials Project"}, "ground_state": {"method": "r²SCAN", "program": "our DFT code", "energy_above_hull_meV_per_atom": 310, "magnetic_order": "none"}, "notes_on_the_results": {"notes": ["No conductivity was calculated, since the Boltzmann equation needs every phonon to be real.", "There are imaginary modes at 11 of the 15 wavevectors that were calculated. The lowest calculated mode is 118i cm⁻¹ at Z. It has 52% of its kinetic energy on C and 48% on Mg, and moves the atoms mostly perpendicular to c. So the crystal would distort at 0 K, unless zero-point motion prevents it. Heat can make such a structure stable, which harmonic phonons can't show."]}, "run_times": {"this_property": ["Our DFT code, r²SCAN single point, 17 runs: from 6 s (6 atoms, 256 k-points) to 27 s (12 atoms, 128 k-points) on 4 vCPUs (AMD EPYC), summing to 5.3 min.", "Our DFT code, r²SCAN single point, 39 runs: from 10 s (24 atoms, 64 k-points) to 33 s (48 atoms, 32 k-points) on 16 vCPUs (AMD EPYC), summing to 14 min.", "Our DFT code, r²SCAN DFPT permittivity and Born charges with their ground state (6 atoms, 108 k-points, further k-points of its own for the field's response): 13 s on 4 vCPUs (Intel Xeon).", "phonopy, phonon spectrum and thermal properties from given force constants (6 atoms): 2 s on 4 vCPUs (AMD EPYC).", "phonopy, phonon density of states from given force constants (6 atoms): 2 s on 4 vCPUs (AMD EPYC).", "Together these used 4.1 vCPU-hours."]}}